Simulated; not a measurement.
{"formula": "CrAuSn4", "space_group": "P4/mcc", "property": "plasma frequency and Fermi velocity", "method": {"name": "r²SCAN", "program": "The DFT code and BoltzTraP2 26.3.1", "known_error": "In our tests on 28 metals, its plasma frequencies missed the measured ones by 13% in the median and were mostly too high, most of all in the magnets Fe and FeSn, at 1.7 and 2.6 times the measured."}, "notes": ["BoltzTraP2 interpolated the bands from 512 irreducible k-points. The sums over the Fermi surface are at 300 K, without spin–orbit coupling. The plasma frequency is Drude's, unscreened. All electrons are taken to have one mean free path λ, which isn't calculated. Correlations that make electrons heavier are left out.", "These are the figures of the magnetic order that is given, and can change much with that order.", "The remaining notes are on the crystal's structure and ground state.", "r²SCAN puts the magnetic metals Cr, Fe and Co too low in energy beside many of their compounds, so one that has been made can seem unstable, most of all where that element is among its competing phases. r²SCAN puts grey tin, the reference for Sn, about 0.1 eV per atom too far below white tin, the metal (against the real difference in Mehl et al., arXiv:2010.07168). So a metal's formation energy can be about 0.1 eV too high for each Sn atom, as our fit to measured intermetallics also finds, with a wide scatter. That changes its energy above the hull only where elemental Sn is a competing phase.", "r²SCAN can give a metal moments that are too large, or that the real one lacks, and can choose the wrong order."], "structure": {"cell": {"a": 6.874, "c": 5.74}, "sites": [["Cr", "2a", 0, 0, 0.25], ["Au", "2d", 0.5, 0.5, 0], ["Sn", "8m", 0.1358, 0.3286, 0]], "relaxed_in": "r²SCAN", "starting_structure": "a calculated one from the Alexandria database"}, "values": {"plasma_frequency_eV": 3.33, "rms_fermi_velocity_1e5_m_per_s": 4.92, "resistivity_times_mean_free_path_1e-16_ohm_m2": 23.2, "lowest_plasma_frequency_eV": 3.07, "highest_plasma_frequency_eV": 3.79, "resistivity_times_mean_free_path_along_best_axis_1e-16_ohm_m2": 18.3, "resistivity_times_mean_free_path_along_worst_axis_1e-16_ohm_m2": 26.9}, "ground_state": {"method": "r²SCAN", "program": "dft", "energy_above_hull_meV_per_atom": 89, "magnetic_order": "antiferromagnetic"}, "notes_on_the_results": {"notes": ["The plasma frequency is 3.07 eV in the ab plane and 3.79 along c, with a root mean square of 3.33. On their own k-mesh, these sums have 0.40 states per eV and atom at the Fermi level.", "The resistivity times λ is 26.9 × 10⁻¹⁶ Ω m² in the ab plane and 18.3 along c, with a harmonic mean of 23.2."]}, "run_times": {"this_property": ["r²SCAN single point with band energies, 7 runs (12 atoms, 300 k-points, spin-polarised): from 29 s (bands at 39 k-points) to 1.8 min (bands at 320 k-points) on 16 vCPUs, summing to 8.2 min.", "BoltzTraP2, band interpolation and Boltzmann transport, 4 runs (12 atoms, 14 bands): from 4 s (39 irreducible k-points) to 8 s (205 irreducible k-points) on 4 vCPUs (AMD EPYC), summing to 24 s.", "Together these used 2.2 vCPU-hours."]}}